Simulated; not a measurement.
{"formula": "Nb2AlC", "space_group": "P6_3/mmc", "property": "the phonon spectrum, its stability, and the vibrational entropy and zero-point energy", "method": {"name": "harmonic phonons, starting from the crystal as relaxed in r²SCAN", "program": "dft", "settings": {"functional": "r2SCAN"}, "run_in": "r²SCAN", "by_quantity": ["standard entropy: r²SCAN, harmonic, at 298 K", "heat capacity: r²SCAN, harmonic, at constant volume, at 298 K", "highest phonon at Γ without LO–TO splitting: r²SCAN, harmonic"], "in_general": "Force constants come from frozen waves, after relaxing the crystal again if the functional is another, and the LO–TO splitting from Born charges. Anharmonicity is left out, so a structure that heat keeps stable can have imaginary modes. Soft modes depend strongly on the cell, and therefore on the functional. Nine in ten simple crystals' entropies lie within 6% of measured ones (76 tests; CRC Handbook; Robie and Hemingway, 1995). The DFT code gives the forces and Born charges. Our own scripts find the force constants and frequencies at the calculated wavevectors. phonopy interpolates between them, and the scripts sum over its modes."}, "notes": ["Harmonic phonons with r²SCAN, by frozen waves at 8 distinct wavevectors, interpolated by phonopy from a superlattice that is at least 12 Å across. The electrons are smeared by 0.15 eV, which weakens any anomaly that comes from the Fermi surface.", "Dispersion: every mode's frequency in cm⁻¹ along three lines from Γ, in the reciprocal axes of the conventional cell, up to the wave that doubles the primitive cell. A point with * is interpolated."], "values": {"has_no_imaginary_phonon_by_r²SCAN": true, "lowest_optical_phonon_at_Γ_(negative_if_imaginary)_by_r²SCAN_in_cm⁻¹": 85, "highest_phonon_at_Γ_without_the_LO_shift_by_r²SCAN_in_cm⁻¹": 634, "lowest_phonon_among_the_waves_that_double_the_cell_(negative_if_imaginary)_by_r²SCAN_in_cm⁻¹": 55, "most_imaginary_phonon_(negative_or_0_if_there_is_none)_by_r²SCAN_in_cm⁻¹": 0, "top_of_the_phonon_spectrum_by_r²SCAN_in_cm⁻¹": 642, "mean_phonon_frequency_by_r²SCAN_in_cm⁻¹": 318, "ratio_of_the_lowest_phonon_gap's_upper_edge_to_its_lower_(1_if_there_is_no_gap)_by_r²SCAN": 1.14, "zero-point_energy_by_r²SCAN_in_meV_per_atom": 59.1, "vibrational_entropy_at_298_K_by_r²SCAN_in_J/(K·mol_of_atoms)": 20.9, "harmonic_heat_capacity_at_298_K_by_r²SCAN_in_J/(K·mol_of_atoms)": 20.1}, "structure": {"cell": {"a": 3.104, "c": 13.954}, "sites": [["Nb", "4f", "1/3", "2/3", 0.5894], ["Al", "2c", "1/3", "2/3", 0.25], ["C", "2a", 0, 0, 0]], "relaxed_in": "r²SCAN", "starting_structure": "a calculated one from the Materials Project"}, "notes_on_the_results": {"notes": ["Stability: no mode is imaginary at the wavevectors that were calculated, and the interpolation finds none between them, though it can miss a weak instability to a uniform strain.", "At Γ the optical modes are at 85 (×2), 126, 144 (×2), 177 (×2), 186 (×2), 196 (×2), 222, 260, 342, 351, 610, 612, 634 (×2) and 634 (×2) cm⁻¹. The whole spectrum's top is 642 cm⁻¹.", "On the zone's boundary, where a wave doubles the cell, the lowest mode at each point is 55 cm⁻¹ at A, 155 cm⁻¹ at M and 156 cm⁻¹ at L. The softest has 86% of its kinetic energy on Nb, and moves the atoms mostly perpendicular to c.", "Branches, with each element's share of their kinetic energy: 16 from 0 to 298 cm⁻¹ (72% Nb, 26% Al); 2 from 339 to 351 cm⁻¹ (88% Al, 12% Nb); 6 from 587 to 642 cm⁻¹ (96% C). The widest gap between them spans 236 cm⁻¹. The lowest gap runs from 298 to 339 cm⁻¹, and the frequency of its upper edge is 1.14 times that of its lower edge.", "The mean frequency is 318 cm⁻¹. By element it is 213 for Nb, 245 for Al and 601 for C. At 298 K the root-mean-square displacement along one axis, averaged over all directions, is 0.053 Å for Nb, 0.082 Å for Al and 0.062 Å for C.", "The zero-point energy is 59.1 meV per atom, and the vibrational free energy, with it, is 31 meV per atom at 298 K, −61 at 600 K and −239 at 1000 K. At 298 K the entropy is 20.9 and the heat capacity at constant volume 20.1 J/(K·mol of atoms), which is 81% of 3R. These leave out anharmonicity, thermal expansion and the electrons' part.", "Along (ζ, 0, 0), ζ = 0: 0 (×3), 85 (×2), 126, 144 (×2), 177 (×2), 186 (×2), 196 (×2), 222, 260, 342, 351, 610, 612, 634 (×2), 634 (×2); ζ = 1/8*: 60, 72, 95, 104, 105, 106, 147, 172, 180, 180, 187, 198, 199, 215, 237, 262, 342, 349, 607, 608, 619, 621, 628, 628; ζ = 1/4: 110, 112, 135, 142, 154, 165, 180, 187, 190, 199, 203, 205, 209, 248, 260, 278, 341, 345, 593, 593, 612, 615, 624, 625; ζ = 3/8*: 143, 145, 158, 176, 185, 191, 196, 199, 210, 210, 232, 233, 254, 270, 273, 296, 340, 343, 593, 594, 618, 619, 633, 633; ζ = 1/2: 155, 156, 172, 174, 191, 200, 207, 208, 215, 219, 242, 253, 276, 277, 288, 295, 341, 345, 587, 588, 633, 634, 638, 640.", "Along (ζ, ζ, 0), ζ = 0: as above; ζ = 1/6*: 111, 137, 146, 164, 165, 176, 189, 198, 198, 200, 204, 219, 220, 252, 263, 282, 341, 343, 602, 603, 611, 613, 616, 617; ζ = 1/4: 139, 165, 186, 196, 202, 204, 204, 217, 227, 232, 237, 242, 260, 265, 271, 290, 339, 342, 597, 599, 622, 623, 638, 639; ζ = 1/3*: 153 (×2), 206, 208 (×2), 220, 231, 231 (×2), 241 (×2), 247, 274, 274 (×2), 275, 340 (×2), 600, 602, 638 (×2), 638 (×2); ζ = 1/2: 155, 156, 172, 174, 191, 200, 207, 208, 215, 219, 242, 253, 276, 277, 288, 295, 341, 345, 587, 588, 633, 634, 638, 640.", "Along (0, 0, ζ), ζ = 0: as above; ζ = 1/8*: 14 (×2), 21, 83 (×2), 122, 146 (×2), 175 (×2), 187 (×2), 196 (×2), 224, 259, 342, 351, 610, 612, 633 (×2), 634 (×2); ζ = 1/4*: 28 (×2), 41, 76 (×2), 112, 150 (×2), 171 (×2), 189 (×2), 195 (×2), 230, 255, 344, 350, 610, 612, 633 (×4); ζ = 3/8*: 42 (×2), 61, 66 (×2), 97, 155 (×2), 166 (×2), 191 (×2), 194 (×2), 237, 250, 346, 349, 611, 611, 633 (×4); ζ = 1/2: 55 (×4), 80 (×2), 161 (×4), 193 (×4), 244 (×2), 348 (×2), 611 (×2), 633 (×4)."]}, "run_times": {"this_calculation": ["r²SCAN single point (8 atoms, 1,024 k-points): 19 s on 4 vCPUs (Intel Xeon).", "r²SCAN single point, 32 runs: from 14 s (8 atoms, 1,024 k-points) to 8.2 min (32 atoms, 256 k-points) on 16 vCPUs, summing to 52 min.", "phonopy, phonon spectrum and thermal properties from given force constants (8 atoms): 2 s on 4 vCPUs (AMD EPYC).", "phonopy, phonon dispersion from given force constants (8 atoms): 2 s on 4 vCPUs (AMD EPYC).", "Together these used 14 vCPU-hours."]}}